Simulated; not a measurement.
{"formula": "Rb2CePmS4", "space_group": "P2/m", "property": "band gap", "method": {"name": "HSE06, without phonons or spin–orbit coupling", "program": "our DFT code", "known_error": "We have no test on such magnets, and in our tests on 44 magnetic insulators of 3d metals HSE06 missed the measured gap by 0.7 eV on average."}, "notes": ["Real 4f levels can lie within the gap, and absorb light below it.", "Coordinates of k are in the reciprocal axes of the conventional cell.", "The remaining notes are on the crystal's structure and ground state.", "Pm is calculated as trivalent, with its 4f electrons held in the core, so their moment and levels are left out. Its PAW file is pslibrary's, regenerated with an added f projector that was set by agreement with VASP.", "r²SCAN leaves the 4f electron of trivalent Ce at the Fermi level, which can make an insulator a metal. A partly filled 4f shell has several states in r²SCAN, and a calculation can end in one that is up to 0.1 eV per atom above the lowest.", "r²SCAN+rVV10 can choose the wrong magnetic order, or give one to a crystal that really has none."], "caution": "The crystal's structure or ground state is in some doubt; see the notes after the results.", "structure": {"cell": {"a": 7.276, "b": 4.2, "c": 7.987, "beta": 107.67}, "sites": [["Rb", "1a", 0, 0, 0], ["Rb", "1e", 0.5, 0.5, 0], ["Ce", "1f", 0, 0.5, 0.5], ["Pm", "1g", 0.5, 0, 0.5], ["S", "2m", 0.236, 0, 0.6993], ["S", "2n", 0.2698, 0.5, 0.3012]], "relaxed_in": "r²SCAN+rVV10", "starting_structure": "a calculated one from the Alexandria database"}, "values": {"band_gap_eV": 2.87, "gap_type": "direct", "valence_top_at": "zone-boundary point k = (0.5, 0.5, −0.5)", "conduction_bottom_at": "zone-boundary point k = (0.5, 0.5, −0.5)", "least_direct_gap_eV": 2.87}, "ground_state": {"method": "r²SCAN+rVV10", "program": "our DFT code", "energy_above_hull_meV_per_atom": 0, "band_gap_eV": 0.69, "magnetic_order_without_the_4f_moments_of_Pm": "ferromagnetic", "kind_of_order_is_decided_in_this_method": false}, "notes_on_the_results": {"notes": ["Both edges belong to the majority spin.", "The valence bands are as high at the zone-boundary point k = (0, 0.5, 0), to within 0.01 eV.", "The remaining notes are on the crystal's structure and ground state.", "The magnetic order is undecided, since the lowest states are too close to rank with confidence.", "The gap depends on the order: in r²SCAN+rVV10 and on the same k-points, another state, with opposed spins and no net moment, has a gap that is 0.06 eV wider."]}, "run_times": {"this_property": ["Our DFT code, HSE06 single point with band energies (8 atoms, 45 k-points, bands at 7 k-points, spin-polarised): 3.5 min on 16 vCPUs (Intel Xeon)."]}}